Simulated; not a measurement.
{"material": "amorphous Mg₁O₀.₇₃N₀.₁₈ on monolayer WSe₂", "family": "amorphous insulators on monolayer channels", "design": {"channel": "WSe2", "host": "Mg", "guest": null, "share": 0.3, "nitrogen": 0.2}, "what": "one periodic stack of amorphous Mg₁O₀.₇₃N₀.₁₈ and monolayer WSe₂, with two interfaces", "formula": "Mg84W12H8N16O64Se24", "method": "A stack is periodic, with one perfect trigonal prismatic sheet of 12 formula units between the two faces of a film of the insulator. The film was melted and quenched alone by the learned potential PET-MAD, with every mass set to 25 u, and four hydrogens on each face, which extra anions balance (two H₂O in an oxide). Restraints kept it within 21 Å, the anions apart, and each hydrogen on an anion near its face. That potential, with D3's dispersion, laid the sheet on the film and set the stack's height. Then r²SCAN+rVV10 relaxed its atoms for up to about eight steps at Γ, and r²SCAN at one other k-point lined up the sheet and the film's middle by the potentials at their atoms. The insulator's edges are medians over 6 cells of the glass alone, which PET-MAD quenched and r²SCAN relaxed. They are from PBE0 with 1/ε∞ of exact exchange, in one snapshot of PET-MAD's zero-point and 300 K vibrations. The sheet is cut from the 2H crystal, as r²SCAN+rVV10 relaxes that. Its edges are the free sheet's in HSE06, each moved as spin–orbit coupling moves r²SCAN's. The code is our DFT code, but for the crystal, the spin–orbit shifts and the glass's ε∞, which are VASP's.", "check_against_measurements": {"summary": "This method failed its check, against 20 barriers for holes by photoemission on MoS₂ and WS₂ of one or more layers. A change of insulator was 1.31 eV off (root mean square), where 0.5 was allowed and predicting no change gives 1.28. The values were 1.0 eV off, and the worst, one each of TiO₂ and ZnO, 2.5 eV. Three changes of channel on silica were 0.95 eV off, against 0.57. Six conduction edges by internal photoemission were from 0.4 eV too low to 1.4 eV too high. These figures are from before hydrogen was tethered to the anions in the melt. The channel's gap, which the barrier for electrons subtracts, is unchecked, as are the density, the permittivity and the bonds.", "properties": {}}, "caveats": ["The barriers rest on the dipoles of the film's faces, which the potential and the assumed amount of hydrogen set, and the standard errors leave that out. The potential feels no long-range field, and nothing keeps a film unpolarised. So a stack's barriers are for the film's middle, between faces whose own can differ by 2 eV. An insulator that is grown on a sheet may meet it quite differently, and its screening of the sheet's gap isn't included.", "A stack has a gap if r²SCAN gives it over 0.3 eV at its one k-point. The others are averaged in, and the mean is unsound if they are the majority.", "By our own rule, a cell is partly crystallised if its cations' strongest Bragg peak is over half a perfect crystal's. Glassy ones have 0.15 to 0.4 of it, and some lie between.", "The hybrid's gaps of these glasses can miss those of real films by about 2 eV either way. Silica's is 9.9 eV against a measured 8.9 (Afanas'ev and Stesmans, 2000).", "The quick quench leaves defects in some films, such as molecules of water, or silicon with under four anions."], "this_stack": {"electron_barrier_ev": 1.589, "hole_barrier_ev": 0.466, "r2scan_gap_at_one_k_point_ev": 0.553}, "mean_of_all_stacks": {"electron_barrier_ev": 1.751, "hole_barrier_ev": 0.305, "percent_with_a_gap": 93.75}, "partly_crystallised": false, "strongest_bragg_peak_of_the_cations": 0.196, "closest_pair_across_without_hydrogen": {"atoms": "Se–O", "angstrom": 2.86}, "hydrogens_on_no_anion": 0, "quench_ps": 15.3, "structure_from_learned_potential": {"lattice_angstrom": [[11.424, 0.0, 0.0], [-5.712, 9.894, 0.0], [0.0, 0.0, 26.572]], "sites_fractional": [["W", 0.1821, 0.69, 0.0568], ["Se", 0.8495, 0.3566, 0.9941], ["Se", 0.849, 0.3573, 0.1196], ["W", 0.3496, 0.0241, 0.057], ["Se", 0.0158, 0.6915, 0.9943], ["Se", 0.015, 0.6913, 0.1185], ["W", 0.1826, 0.1896, 0.0582], ["Se", 0.8499, 0.8577, 0.9954], ["Se", 0.8495, 0.857, 0.1206], ["W", 0.3502, 0.5265, 0.0579], ["Se", 0.017, 0.1899, 0.9954], ["Se", 0.0153, 0.1907, 0.12], ["W", 0.5162, 0.8565, 0.0574], ["Se", 0.1829, 0.5229, 0.9944], ["Se", 0.182, 0.5237, 0.1198], ["W", 0.5182, 0.3567, 0.0575], ["Se", 0.1833, 0.025, 0.9945], ["Se", 0.1843, 0.0243, 0.1204], ["W", 0.6828, 0.6914, 0.0575], ["Se", 0.3503, 0.3588, 0.9974], ["Se", 0.3518, 0.3588, 0.1195], ["W", 0.8491, 0.023, 0.0579], ["Se", 0.5163, 0.6905, 0.9945], ["Se", 0.5165, 0.6913, 0.1205], ["W", 0.6831, 0.1903, 0.0569], ["Se", 0.3494, 0.8568, 0.9951], ["Se", 0.3483, 0.8565, 0.1195], ["W", 0.8491, 0.5233, 0.0568], ["Se", 0.5163, 0.1902, 0.9942], ["Se", 0.5163, 0.1892, 0.1195], ["W", 0.0166, 0.8591, 0.0574], ["Se", 0.6827, 0.5243, 0.9943], ["Se", 0.6828, 0.5237, 0.1195], ["W", 0.0155, 0.3571, 0.0572], ["Se", 0.683, 0.0223, 0.9947], ["Se", 0.6822, 0.0239, 0.1201], ["N", 0.0911, 0.1378, 0.7258], ["Mg", 0.1301, 0.9788, 0.746], ["O", 0.5506, 0.6876, 0.8043], ["Mg", 0.8613, 0.2352, 0.8401], ["O", 0.4202, 0.6684, 0.4996], ["O", 0.1202, 0.3421, 0.5385], ["Mg", 0.9483, 0.8649, 0.8364], ["Mg", 0.0163, 0.2619, 0.35], ["Mg", 0.9938, 0.2431, 0.7001], ["O", 0.4639, 0.4725, 0.5484], ["Mg", 0.5505, 0.6884, 0.7289], ["Mg", 0.2847, 0.3673, 0.5812], ["Mg", 0.0396, 0.949, 0.5642], ["Mg", 0.6111, 0.3094, 0.8208], ["Mg", 0.5063, 0.4959, 0.3382], ["O", 0.4854, 0.0635, 0.358], ["Mg", 0.572, 0.2529, 0.282], ["Mg", 0.7502, 0.4804, 0.4689], ["N", 0.8844, 0.7392, 0.5924], ["Mg", 0.8251, 0.3342, 0.7415], ["Mg", 0.9847, 0.5945, 0.803], ["Mg", 0.8488, 0.0226, 0.4478], ["Mg", 0.6417, 0.8171, 0.3705], ["O", 0.2827, 0.5497, 0.6007], ["Mg", 0.18, 0.3308, 0.8821], ["O", 0.8743, 0.1988, 0.4821], ["Mg", 0.8072, 0.5288, 0.605], ["O", 0.1857, 0.6432, 0.7929], ["Mg", 0.3625, 0.6588, 0.8306], ["Mg", 0.954, 0.7129, 0.2443], ["O", 0.6736, 0.6208, 0.6992], ["Mg", 0.5717, 0.3364, 0.402], ["Mg", 0.5328, 0.8548, 0.6571], ["Mg", 0.419, 0.7052, 0.3078], ["O", 0.7609, 0.4468, 0.5384], ["Mg", 0.7302, 0.2683, 0.6322], ["Mg", 0.4587, 0.5206, 0.4739], ["O", 0.5375, 0.3278, 0.2221], ["O", 0.3989, 0.721, 0.7026], ["Mg", 0.6967, 0.6687, 0.8452], ["Mg", 0.5182, 0.9937, 0.8508], ["Mg", 0.2596, 0.8129, 0.4916], ["N", 0.4644, 0.5666, 0.2727], ["N", 0.9929, 0.1729, 0.6221], ["O", 0.9602, 0.2957, 0.7766], ["O", 0.8622, 0.9616, 0.8001], ["O", 0.9987, 0.1914, 0.8679], ["O", 0.2957, 0.794, 0.305], ["O", 0.339, 0.2982, 0.6461], ["O", 0.8769, 0.8858, 0.4085], ["O", 0.4203, 0.9455, 0.4542], ["Mg", 0.3015, 0.9242, 0.6613], ["Mg", 0.2189, 0.6896, 0.5901], ["O", 0.4364, 0.6827, 0.3847], ["O", 0.4106, 0.8068, 0.8767], ["Mg", 0.7428, 0.2524, 0.5169], ["Mg", 0.2642, 0.2749, 0.4102], ["O", 0.2691, 0.4564, 0.8261], ["Mg", 0.4356, 0.1842, 0.627], ["N", 0.9196, 0.6636, 0.4497], ["O", 0.7377, 0.1477, 0.5774], ["O", 0.8703, 0.6813, 0.8105], ["O", 0.8089, 0.8224, 0.8865], ["N", 0.2026, 0.2448, 0.2314], ["Mg", 0.288, 0.998, 0.5572], ["O", 0.922, 0.4475, 0.6226], ["Mg", 0.5699, 0.5053, 0.2277], ["O", 0.7574, 0.6437, 0.2488], ["O", 0.8053, 0.2093, 0.6868], ["N", 0.9237, 0.9751, 0.5137], ["Mg", 0.7723, 0.5724, 0.316], ["Mg", 0.2889, 0.2817, 0.7223], ["Mg", 0.5324, 0.0254, 0.5765], ["Mg", 0.0365, 0.813, 0.6464], ["Mg", 0.4329, 0.4546, 0.7974], ["Mg", 0.8355, 0.6553, 0.7371], ["Mg", 0.2051, 0.9137, 0.2914], ["N", 0.1662, 0.9501, 0.3666], ["Mg", 0.1421, 0.4578, 0.7725], ["O", 0.0631, 0.1737, 0.4085], ["Mg", 0.6288, 0.0828, 0.4023], ["Mg", 0.0331, 0.5507, 0.6806], ["Mg", 0.8539, 0.2995, 0.422], ["Mg", 0.3218, 0.8983, 0.3862], ["Mg", 0.6594, 0.7364, 0.2775], ["Mg", 0.0457, 0.7491, 0.3817], ["O", 0.3497, 0.8635, 0.5632], ["O", 0.1233, 0.0149, 0.8194], ["O", 0.1994, 0.7152, 0.4167], ["Mg", 0.0106, 0.9009, 0.4606], ["N", 0.6119, 0.8798, 0.3021], ["Mg", 0.3451, 0.1352, 0.3519], ["Mg", 0.238, 0.5455, 0.3947], ["Mg", 0.1316, 0.1282, 0.6489], ["O", 0.8171, 0.1854, 0.3651], ["O", 0.3915, 0.26, 0.7767], ["Mg", 0.5308, 0.4484, 0.6736], ["Mg", 0.3049, 0.1439, 0.8391], ["O", 0.3736, 0.0896, 0.2769], ["O", 0.5808, 0.4636, 0.8467], ["Mg", 0.072, 0.2953, 0.4637], ["Mg", 0.2754, 0.3978, 0.2842], ["O", 0.3138, 0.2744, 0.8879], ["O", 0.5036, 0.9418, 0.7775], ["Mg", 0.4664, 0.137, 0.4715], ["N", 0.6345, 0.8112, 0.6013], ["Mg", 0.5628, 0.3692, 0.5542], ["Mg", 0.0347, 0.1358, 0.8002], ["Mg", 0.4884, 0.9733, 0.2946], ["N", 0.1903, 0.0005, 0.6207], ["O", 0.6878, 0.6724, 0.3487], ["Mg", 0.8343, 0.9998, 0.8782], ["O", 0.6383, 0.2309, 0.7593], ["Mg", 0.974, 0.6917, 0.5277], ["O", 0.272, 0.4273, 0.4489], ["Mg", 0.4753, 0.656, 0.5676], ["Mg", 0.9306, 0.1431, 0.5459], ["O", 0.6097, 0.5151, 0.4409], ["Mg", 0.0504, 0.0643, 0.2514], ["O", 0.4642, 0.1277, 0.8437], ["Mg", 0.3493, 0.1982, 0.2258], ["Mg", 0.7867, 0.0579, 0.6364], ["O", 0.3306, 0.3178, 0.3419], ["O", 0.6184, 0.3965, 0.333], ["Mg", 0.2297, 0.5263, 0.5098], ["O", 0.6649, 0.1476, 0.2654], ["Mg", 0.1141, 0.6032, 0.2995], ["Mg", 0.3217, 0.8018, 0.7503], ["N", 0.0518, 0.6017, 0.227], ["O", 0.0657, 0.9051, 0.2474], ["N", 0.5097, 0.0386, 0.6544], ["Mg", 0.0402, 0.3705, 0.6037], ["Mg", 0.6672, 0.9135, 0.7911], ["O", 0.1192, 0.4421, 0.6963], ["O", 0.2774, 0.9454, 0.7347], ["O", 0.6223, 0.3732, 0.6313], ["O", 0.1335, 0.8876, 0.5124], ["O", 0.9102, 0.5311, 0.7348], ["Mg", 0.7718, 0.0682, 0.3051], ["Mg", 0.7507, 0.7701, 0.6506], ["N", 0.4717, 0.1644, 0.5491], ["N", 0.6757, 0.2742, 0.4468], ["Mg", 0.7736, 0.8231, 0.5515], ["Mg", 0.4774, 0.8041, 0.4468], ["Mg", 0.7691, 0.6887, 0.4148], ["O", 0.3884, 0.2104, 0.4242], ["Mg", 0.6309, 0.0701, 0.7185], ["N", 0.6999, 0.912, 0.7055], ["O", 0.1525, 0.7289, 0.6527], ["O", 0.8267, 0.397, 0.8437], ["Mg", 0.0437, 0.5828, 0.4528], ["Mg", 0.4425, 0.0971, 0.7663], ["Mg", 0.8878, 0.961, 0.7275], ["O", 0.9674, 0.6456, 0.3202], ["O", 0.6582, 0.9339, 0.427], ["Mg", 0.0197, 0.011, 0.3626], ["O", 0.4041, 0.4817, 0.7225], ["O", 0.1232, 0.6262, 0.5225], ["O", 0.9581, 0.0906, 0.3072], ["O", 0.9562, 0.8375, 0.7087], ["O", 0.7093, 0.0521, 0.8515], ["O", 0.1583, 0.4606, 0.3255], ["Mg", 0.3033, 0.5423, 0.6755], ["O", 0.0439, 0.4302, 0.4261], ["H", 0.1289, 0.6445, 0.2019], ["H", 0.6735, 0.1486, 0.2293], ["H", 0.1844, 0.2813, 0.1992], ["H", 0.9881, 0.5094, 0.2119], ["H", 0.3787, 0.7947, 0.9108], ["H", 0.3289, 0.2515, 0.9213], ["H", 0.519, 0.4214, 0.8748], ["H", 0.8262, 0.4308, 0.877]]}, "structure_after_r2scan": {"lattice_angstrom": [[11.424, 0.0, 0.0], [-5.712, 9.894, 0.0], [0.0, 0.0, 26.572]], "sites_fractional": [["W", 0.2301, 0.7558, 0.0553], ["Se", 0.898, 0.4232, 0.9913], ["Se", 0.8956, 0.4206, 0.1167], ["W", 0.3999, 0.09, 0.0554], ["Se", 0.0639, 0.7567, 0.9922], ["Se", 0.063, 0.7554, 0.1181], ["W", 0.2326, 0.257, 0.0563], ["Se", 0.8979, 0.9221, 0.9928], ["Se", 0.8974, 0.9232, 0.1191], ["W", 0.3993, 0.591, 0.056], ["Se", 0.0677, 0.2574, 0.9927], ["Se", 0.0633, 0.2569, 0.1176], ["W", 0.5645, 0.9211, 0.0552], ["Se", 0.2325, 0.59, 0.9924], ["Se", 0.2308, 0.589, 0.1182], ["W", 0.5652, 0.4211, 0.0555], ["Se", 0.2306, 0.088, 0.9941], ["Se", 0.2325, 0.0891, 0.1187], ["W", 0.731, 0.7562, 0.0555], ["Se", 0.3994, 0.425, 0.9938], ["Se", 0.4001, 0.4239, 0.1191], ["W", 0.8984, 0.0891, 0.0552], ["Se", 0.5653, 0.7553, 0.9922], ["Se", 0.5652, 0.7564, 0.1191], ["W", 0.7302, 0.2548, 0.0536], ["Se", 0.398, 0.923, 0.9929], ["Se", 0.398, 0.922, 0.1184], ["W", 0.8975, 0.5893, 0.0547], ["Se", 0.5634, 0.2557, 0.9912], ["Se", 0.5673, 0.2553, 0.1181], ["W", 0.0633, 0.9218, 0.056], ["Se", 0.7302, 0.5896, 0.9922], ["Se", 0.7312, 0.5885, 0.1182], ["W", 0.0647, 0.4234, 0.0547], ["Se", 0.7311, 0.0869, 0.9917], ["Se", 0.731, 0.0896, 0.1175], ["N", 0.083, 0.123, 0.7279], ["Mg", 0.1208, 0.9629, 0.7477], ["O", 0.5411, 0.6716, 0.8064], ["Mg", 0.8481, 0.2175, 0.8424], ["O", 0.4101, 0.6544, 0.4996], ["O", 0.1113, 0.3277, 0.5376], ["Mg", 0.943, 0.8493, 0.8393], ["Mg", 0.0064, 0.2513, 0.3493], ["Mg", 0.987, 0.2291, 0.7006], ["O", 0.4521, 0.4567, 0.5488], ["Mg", 0.5423, 0.6746, 0.7302], ["Mg", 0.2728, 0.35, 0.5815], ["Mg", 0.0269, 0.9323, 0.5657], ["Mg", 0.5928, 0.2925, 0.8209], ["Mg", 0.495, 0.4869, 0.3388], ["O", 0.4748, 0.0523, 0.3573], ["Mg", 0.5644, 0.2445, 0.2787], ["Mg", 0.7387, 0.4676, 0.4685], ["N", 0.8735, 0.7239, 0.5939], ["Mg", 0.8157, 0.3162, 0.7436], ["Mg", 0.9705, 0.5736, 0.8056], ["Mg", 0.835, 0.0069, 0.4492], ["Mg", 0.6299, 0.8075, 0.3695], ["O", 0.2684, 0.5326, 0.6021], ["Mg", 0.1686, 0.3128, 0.8831], ["O", 0.8656, 0.1857, 0.4819], ["Mg", 0.798, 0.5141, 0.606], ["O", 0.1744, 0.6261, 0.7955], ["Mg", 0.3516, 0.6439, 0.832], ["Mg", 0.9437, 0.7045, 0.2433], ["O", 0.6647, 0.6055, 0.701], ["Mg", 0.5638, 0.3232, 0.4001], ["Mg", 0.5237, 0.8403, 0.658], ["Mg", 0.4076, 0.6959, 0.3064], ["O", 0.7526, 0.4369, 0.5384], ["Mg", 0.7228, 0.2543, 0.633], ["Mg", 0.4484, 0.5057, 0.4742], ["O", 0.5239, 0.3168, 0.2181], ["O", 0.3903, 0.7066, 0.704], ["Mg", 0.6897, 0.6547, 0.8477], ["Mg", 0.5067, 0.975, 0.8535], ["Mg", 0.2479, 0.8005, 0.4919], ["N", 0.4533, 0.5566, 0.2718], ["N", 0.988, 0.1628, 0.623], ["O", 0.9498, 0.2768, 0.7793], ["O", 0.8517, 0.9423, 0.8029], ["O", 0.9863, 0.1735, 0.871], ["O", 0.2842, 0.7818, 0.3018], ["O", 0.3314, 0.2831, 0.6481], ["O", 0.8669, 0.8745, 0.4088], ["O", 0.4082, 0.9335, 0.4544], ["Mg", 0.2924, 0.9098, 0.6622], ["Mg", 0.2078, 0.6752, 0.5904], ["O", 0.4252, 0.6725, 0.3833], ["O", 0.4, 0.7878, 0.8804], ["Mg", 0.7351, 0.2399, 0.5168], ["Mg", 0.2559, 0.264, 0.4089], ["O", 0.2591, 0.4405, 0.8281], ["Mg", 0.4288, 0.1705, 0.6281], ["N", 0.9081, 0.6524, 0.4494], ["O", 0.7297, 0.1346, 0.5778], ["O", 0.8602, 0.6653, 0.8125], ["O", 0.8044, 0.8058, 0.8912], ["N", 0.1923, 0.2338, 0.2291], ["Mg", 0.2771, 0.984, 0.5582], ["O", 0.9129, 0.4331, 0.6236], ["Mg", 0.5585, 0.4939, 0.2287], ["O", 0.7468, 0.6339, 0.2474], ["O", 0.7971, 0.1951, 0.688], ["N", 0.9099, 0.9586, 0.515], ["Mg", 0.7621, 0.5636, 0.3152], ["Mg", 0.2824, 0.2665, 0.7249], ["Mg", 0.5221, 0.0109, 0.5769], ["Mg", 0.0267, 0.798, 0.6478], ["Mg", 0.4268, 0.4458, 0.799], ["Mg", 0.8268, 0.6401, 0.7388], ["Mg", 0.1966, 0.9029, 0.2893], ["N", 0.1568, 0.9395, 0.3637], ["Mg", 0.1302, 0.4406, 0.7748], ["O", 0.0553, 0.1634, 0.4073], ["Mg", 0.6189, 0.0727, 0.4013], ["Mg", 0.0226, 0.5354, 0.682], ["Mg", 0.845, 0.2866, 0.422], ["Mg", 0.3108, 0.8896, 0.3865], ["Mg", 0.6496, 0.7279, 0.2767], ["Mg", 0.0355, 0.7397, 0.3804], ["O", 0.3385, 0.8489, 0.5636], ["O", 0.1162, 0.0015, 0.8215], ["O", 0.1876, 0.7044, 0.4156], ["Mg", 0.9954, 0.8834, 0.4622], ["N", 0.6008, 0.8707, 0.3007], ["Mg", 0.3353, 0.1241, 0.3504], ["Mg", 0.2272, 0.5346, 0.3934], ["Mg", 0.1248, 0.1153, 0.6504], ["O", 0.8074, 0.1759, 0.3638], ["O", 0.3895, 0.2509, 0.78], ["Mg", 0.5216, 0.4344, 0.6743], ["Mg", 0.2974, 0.1322, 0.8412], ["O", 0.3671, 0.0784, 0.2748], ["O", 0.5723, 0.4508, 0.8496], ["Mg", 0.0629, 0.2821, 0.463], ["Mg", 0.264, 0.3865, 0.2833], ["O", 0.3067, 0.2639, 0.8912], ["O", 0.4899, 0.9216, 0.7803], ["Mg", 0.4571, 0.1264, 0.4717], ["N", 0.6223, 0.7926, 0.6025], ["Mg", 0.5536, 0.3559, 0.5548], ["Mg", 0.0229, 0.1205, 0.8018], ["Mg", 0.4776, 0.9645, 0.2933], ["N", 0.1796, 0.985, 0.6221], ["O", 0.6777, 0.663, 0.3479], ["Mg", 0.8245, 0.9813, 0.879], ["O", 0.6292, 0.2108, 0.7624], ["Mg", 0.9608, 0.6746, 0.5282], ["O", 0.2632, 0.4159, 0.4476], ["Mg", 0.4621, 0.6394, 0.5683], ["Mg", 0.9222, 0.1303, 0.5463], ["O", 0.5983, 0.5021, 0.4391], ["Mg", 0.0412, 0.0534, 0.2506], ["O", 0.453, 0.1098, 0.8466], ["Mg", 0.3368, 0.1851, 0.2253], ["Mg", 0.7807, 0.0465, 0.6372], ["O", 0.3211, 0.306, 0.34], ["O", 0.608, 0.3859, 0.3304], ["Mg", 0.2183, 0.5123, 0.5082], ["O", 0.6577, 0.1397, 0.2634], ["Mg", 0.1044, 0.5936, 0.2972], ["Mg", 0.3093, 0.7835, 0.751], ["N", 0.0353, 0.5898, 0.224], ["O", 0.0615, 0.8971, 0.2428], ["N", 0.5009, 0.0238, 0.6553], ["Mg", 0.0339, 0.3595, 0.6034], ["Mg", 0.6562, 0.8969, 0.7924], ["O", 0.1095, 0.4289, 0.6994], ["O", 0.2681, 0.9302, 0.736], ["O", 0.614, 0.3598, 0.6321], ["O", 0.1206, 0.8721, 0.5137], ["O", 0.8991, 0.5132, 0.7368], ["Mg", 0.7628, 0.0593, 0.3037], ["Mg", 0.7401, 0.7527, 0.6512], ["N", 0.4615, 0.151, 0.5498], ["N", 0.6667, 0.2629, 0.4465], ["Mg", 0.7602, 0.8044, 0.5521], ["Mg", 0.4661, 0.792, 0.4468], ["Mg", 0.7575, 0.6774, 0.4145], ["O", 0.3804, 0.1998, 0.4232], ["Mg", 0.6227, 0.0541, 0.7191], ["N", 0.6904, 0.898, 0.7077], ["O", 0.1424, 0.7132, 0.6539], ["O", 0.8207, 0.3835, 0.8455], ["Mg", 0.0326, 0.5712, 0.4517], ["Mg", 0.4334, 0.0738, 0.769], ["Mg", 0.878, 0.9442, 0.7295], ["O", 0.9575, 0.6362, 0.3184], ["O", 0.6468, 0.923, 0.4264], ["Mg", 0.0101, 0.0004, 0.363], ["O", 0.3957, 0.4675, 0.724], ["O", 0.1118, 0.6116, 0.5221], ["O", 0.9493, 0.0797, 0.3062], ["O", 0.9479, 0.8214, 0.7109], ["O", 0.6975, 0.0326, 0.854], ["O", 0.147, 0.4494, 0.3239], ["Mg", 0.2927, 0.5276, 0.6773], ["O", 0.035, 0.4185, 0.4259], ["H", 0.1114, 0.6224, 0.1985], ["H", 0.6658, 0.1351, 0.2275], ["H", 0.1809, 0.2785, 0.1979], ["H", 0.97, 0.4925, 0.2138], ["H", 0.3478, 0.7712, 0.9106], ["H", 0.3154, 0.2305, 0.9235], ["H", 0.5081, 0.4073, 0.8769], ["H", 0.8149, 0.4158, 0.8786]]}, "definitions": "The barrier for holes is the channel's valence edge less the insulator's, and that for electrons is the insulator's conduction edge less the channel's. By our own rule, the glass's valence edge passes over one filled level for every 20 anions, which in oxides usually puts it 0.2 to 0.7 eV under the highest, and with nitrogen can put it further. Its conduction edge passes over up to as many empty levels that are spread over fewer than ten atoms.", "run_times": ["r²SCAN and HSE06 on the channel in our DFT code, 2 runs (3 to 12 atoms): 24 to 45 s each on 16 vCPUs (AMD EPYC, Intel Xeon).", "melt, quench and vibrations of the glass with PET-MAD, 6 runs (136 atoms): 2,658 to 3,147 s each on 4 vCPUs (AMD EPYC).", "r²SCAN relaxation of the glass in our DFT code, 6 runs (136 atoms): 67 to 724 s each on 16 vCPUs (AMD EPYC, Intel Xeon).", "levels of the glass in our DFT code, once with HSE06 and twice with dielectric-dependent PBE0, 6 runs (136 atoms): 313 to 885 s each on 16 vCPUs (AMD EPYC, Intel Xeon).", "melt and quench of the film with PET-MAD, 16 runs (172 atoms): 2,345 to 2,972 s each on 4 vCPUs (AMD EPYC).", "relaxation of the sheet on the film with PET-MAD and D3, 16 runs (208 atoms): 515 to 872 s each on 4 vCPUs (AMD EPYC).", "r²SCAN+rVV10 relaxation of the stack in our DFT code, 16 runs (208 atoms): 94 to 367 s each on 16 vCPUs (AMD EPYC, Intel Xeon)."]}